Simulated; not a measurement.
{"formula": "Ca3OsO6", "space_group": "P2_1/c", "property": "Mössbauer parameters", "of": {"nucleus": "189Os"}, "method": {"name": "r²SCAN", "program": "dft", "known_error": "These runs use the DFT code's usual PAW data, as the ground state did."}, "notes": ["The parameters are for atoms at rest. Velocities are for the γ ray of 36.2 keV. The coupling is eQVzz, for the ground level's tabulated quadrupole moment Q of +860 mb (Stone, IAEA, INDC(NDS)-0833, 2021).", "The hyperfine field rests on the calculated magnetic order, leaves out its orbital and dipolar parts, which can be as large, and isn't given as a value. It has hardly been tested at this nucleus, and may be several times off.", "The isomer shift is against a source of ¹⁸⁹Ir, from the density at the nucleus by a straight line that is fitted to the measured shifts of 5 sites. So few sites, none of them in an alloy, make the known error itself unsure, and three of them are complex ions, which we calculated in salts of our own choice. We haven't compared this nucleus's calculated couplings with measured ones.", "Spin–orbit coupling is left out, which can move the gradients at and beside Os. In our tests it moved some heavy elements' by next to nothing, and Bi's in Bi₂Se₃ by over half.", "The gradients are those of the magnetic state, whose order, uneven filling of the orbitals or slight distortion can give a site a gradient or an asymmetry that the structure's symmetry forbids.", "The gradient at Os depends on how its open d shell is filled, which spin–orbit coupling, left out here, can change. In our tests on four salts of Fe with nearly degenerate d orbitals, the splittings were mostly 1.6 to 3 times too large.", "The remaining notes are on the crystal's structure and ground state.", "The measured crystal that matches it was made under high pressure, and may be only metastable at normal pressure.", "The magnetic orders were compared without spin–orbit coupling, which is strong on Os, and can change which is lowest.", "r²SCAN can choose the wrong magnetic order, or give one to a crystal that really has none."], "caution": "The crystal's structure or ground state is in some doubt; see the notes after the results.", "values": {"sites": {"Os": {"isomer_shift_mm_per_s": -1.02, "quadrupole_coupling_mm_per_s": -16.41, "Vzz_1e21_V_per_m2": -23.0, "asymmetry": 0.17, "Vzz_axis": "at 65° to its shortest bond (to O)", "contact_hyperfine_field_T": null}}}, "structure": {"cell": {"a": 5.531, "b": 5.797, "c": 9.658, "beta": 124.6}, "sites": [["Ca", "2a", 0, 0, 0], ["Ca", "4e", 0.2249, 0.0614, 0.7447], ["Os", "2d", 0.5, 0, 0.5], ["O", "4e", 0.1603, 0.1811, 0.4434], ["O", "4e", 0.2654, 0.7261, 0.4321], ["O", "4e", 0.3889, 0.0478, 0.2745]], "relaxed_in": "r²SCAN", "starting_structure": "a measured one from the Crystallography Open Database"}, "ground_state": {"method": "r²SCAN", "program": "dft", "energy_above_hull_meV_per_atom": 0, "magnetic_order": "antiferromagnetic"}, "notes_on_the_results": {"notes": ["At Os the calculation gives a contact hyperfine field of size 72.4 T.", "By Löwdin's projections in the DFT code, Os's d orbitals hold 5.57 electrons, and dxy + dx²−y² − (dxz + dyz)/2 − dz² is −0.31, with z along the axis of Vzz. These counts move charge from anions to cations, so they compare only between sites with like neighbours, and to about 0.03 electron. A positive imbalance makes Vzz more positive, but uneven p orbitals, which aren't counted, often outweigh it.", "The remaining notes are on the crystal's structure and ground state.", "The ground state's band edges weren't searched for again with spin–orbit coupling, so its gap with that may be too wide.", "Without a U, the gap in r²SCAN of a compound with moments on an open d shell can be several times too narrow."]}, "run_times": {"this_property": ["r²SCAN single point with electric field gradients (40 atoms, 216 k-points, spin-polarised): 61 s on 16 vCPUs (Intel Xeon).", "r²SCAN single point (40 atoms, 216 k-points, spin-polarised): 2.4 min on 16 vCPUs (AMD EPYC).", "Together these used 55 vCPU-minutes."]}}